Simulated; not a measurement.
{"formula": "Cu6Zn3Sn3Se4S8", "space_group": "Cm", "property": "point defect", "of": {"defect": "Al on Sn's site", "site": ["Sn", "2a", 0.3323, 0, 0.1702]}, "method": {"name": "HSE06 supercell at one k-point, with the atoms held where r²SCAN left them after a search in PBEsol, and corrected for its size", "program": "VASP 6.6.1, with our DFT code for the band gap and the permittivities, and pydefect 0.10.1 for the correction"}, "notes": ["Only the nearest neighbours are listed, so longer bonds may be left out.", "A shallow level's depth isn't the hybrid's own, since the model takes its mass and permittivity from the study in r²SCAN.", "The remaining notes are on the crystal's structure and ground state.", "r²SCAN puts Cu's and Ag's filled d levels too high, so such a compound's gap is typically 0.6 to 1.1 eV too narrow, and can close."], "caution": "Some of these results are doubtful; see the notes after them.", "structure": {"cell": {"a": 7.799, "b": 7.742, "c": 17.033, "beta": 103.3}, "sites": [["Cu", "4b", 0, 0.2345, 0], ["Cu", "4b", 0.1628, 0.2498, 0.3289], ["Cu", "4b", 0.3354, 0.2361, 0.6698], ["Zn", "2a", 0.1785, 0, 0.8422], ["Zn", "2a", 0.507, 0, 0.5133], ["Zn", "2a", 0.8412, 0, 0.1723], ["Sn", "2a", 0.0023, 0, 0.5086], ["Sn", "2a", 0.3323, 0, 0.1702], ["Sn", "2a", 0.6662, 0, 0.8401], ["Se", "2a", 0.2189, 0, 0.4168], ["Se", "2a", 0.5495, 0, 0.0791], ["Se", "2a", 0.695, 0, 0.4161], ["Se", "2a", 0.8852, 0, 0.7499], ["S", "2a", 0.0335, 0, 0.084], ["S", "2a", 0.3686, 0, 0.7529], ["S", "4b", 0.0493, 0.2551, 0.5973], ["S", "4b", 0.2141, 0.2437, 0.9275], ["S", "4b", 0.3772, 0.2565, 0.2578]], "relaxed_in": "r²SCAN", "starting_structure": "a calculated one from the Materials Project"}, "values": {"host_band_gap_eV": 0.93, "stable_charges": [0, -1], "transition_levels": [{"charges": "0/-1", "above_valence_band_eV": 0.05, "below_conduction_band_eV": 0.88, "kind": "shallow acceptor"}]}, "ground_state": {"method": "r²SCAN", "program": "our DFT code", "energy_above_hull_meV_per_atom": 18, "magnetic_order": "none"}, "notes_on_the_results": {"notes": ["Charges from +1 to −1 were calculated, in a supercell of 96 atoms whose images lie 11.0 Å apart. There, at one mean-value k-point, away from Γ, VASP relaxed ten defect structures with PBEsol, and then, with r²SCAN, the best at each charge that the defect held. A relaxation stops, often at its first step in the second functional, once it is predicted to gain under 4 meV more in the first or 8 meV in the second, and that gain is counted. One that runs out of steps may have up to 50 meV left. The size correction (after Kumagai and Oba) uses a static permittivity of 10.9 to 12.0 by axis, from our DFT code's perturbation theory with r²SCAN. That functional gives this crystal a direct gap of only 0.19 eV, so the permittivity is a rough one, from a coarse k-mesh that avoids the points of high symmetry. Of three sites it is on the one that is lowest at a charge of −1, by 0.02 and 0.13 eV in PBEsol. Its other charges were started only there, and on another site its levels may differ.", "VASP then ran HSE06 on two of the defect's structures and on the perfect cell, with the atoms held. Those are the states that were stable in r²SCAN or might become so, and the hybrid hasn't tested any other charge. The valence-band top is the perfect cell's highest level, moved by r²SCAN's step from its k-point to the true top, and the gap of 0.9 eV is HSE06's by our DFT code. These values leave out spin–orbit coupling, which hardly changes the ground state's gap.", "As the Fermi level rises through the gap, the defect's charge goes from 0 to −1. (0/−1) is shallow: no deeper state of its hole was found, and a hydrogen-like model with a calculated band mass of 0.48 free-electron masses binds it by roughly 0.05 eV. No positive state was found to be stable in the gap.", "Counting from the valence-band top, the study from r²SCAN's energies, in the same gap, has (0/−1) shallow, about 0.05 eV from the valence-band top by a hydrogen-like model.", "At a charge of −1, it has 3 S at 2.28 Å and 1 Se at 2.40 Å, where Sn had 3 S at 2.46 Å and 1 Se at 2.55 Å.", "In HSE06 some of the charge is in a band at a charge of 0, so that state is left out.", "These further numbers aren't settled. A state at a charge of 0 isn't counted, since some of the charge is in a band. If it is counted, then by HSE06's own states, at 0 and −1, (0/−1) lies 0.10 eV above the valence-band top. The energy of so spread a hole depends on the cell. At its one k-point, the perfect crystal's highest filled level lies 0.11 eV below the valence-band top, and the hole gains up to 0.07 eV by exchange with itself.", "The remaining notes are on the crystal's structure and ground state.", "The ground state's band edges weren't searched for again with spin–orbit coupling, so its gap with that may be too wide."], "on_the_method": {"known_error": "Only two deep acceptors' levels were checked, which were 0.06 and 0.13 eV deeper than measured."}}, "run_times": {"this_property": ["Our DFT code, r²SCAN single point (24 atoms, 24 k-points): 33 s on 4 vCPUs (AMD EPYC).", "Our DFT code, HSE06 single point with band energies, 2 runs (24 atoms, 48 k-points): 6.8 min (bands at 1 k-point) and 8.6 min (bands at 5 k-points) on 32 vCPUs (AMD EPYC).", "Our DFT code, HSE06 single point (24 atoms, 48 k-points): 6.0 min on 32 vCPUs (AMD EPYC).", "Our DFT code, r²SCAN single point with band energies (24 atoms, 48 k-points, bands at 4 k-points): 16 s on 16 vCPUs (AMD EPYC).", "Our DFT code, r²SCAN DFPT permittivity and Born charges with their ground state (24 atoms, 18 k-points): 13 min on 16 vCPUs (AMD EPYC).", "Our DFT code, r²SCAN DFPT Γ-point phonons with their ground state (24 atoms, 18 k-points): 2.9 h on 16 vCPUs (AMD EPYC).", "pydefect, finite-size charge corrections, 10 runs: 2 to 4 s each on 4 vCPUs, summing to 30 s.", "Its runs, timed or not, include those on the perfect crystal, and the semilocal search for the defect's structures."]}}